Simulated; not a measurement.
{"formula": "Ti4Nb2In", "space_group": "C2/m", "property": "electric field gradients and quadrupole couplings", "method": {"name": "r²SCAN", "program": "dft", "known_error": "In our tests on 74 crystals, none a known magnet or with a U, 83 quadrupole couplings lay typically 10% from the measured ones, but small ones can be far off, and in four salts with nearly degenerate d orbitals Fe's Mössbauer splittings were mostly 1.6 to 3 times too large."}, "notes": ["The gradients are for atoms at rest. Vzz is the tensor's principal value of largest size. A coupling is the size of eQVzz/h, for the isotope's tabulated quadrupole moment Q (Stone, IAEA, INDC(NDS)-0833, 2021). A site's number counts its element's sites in the structure's order.", "Spin–orbit coupling is left out, which can move the gradients at and beside In. In our tests it moved some heavy elements' by next to nothing, and Bi's in Bi₂Se₃ by over half.", "The gradients are those of the magnetic state, whose order, uneven filling of the orbitals or slight distortion can give a site a gradient or an asymmetry that the structure's symmetry forbids. Where it makes a site's atoms differ, the largest is given. An NQR line leaves out the hyperfine field of that order, which would split it.", "The remaining notes are on the crystal's structure and ground state.", "r²SCAN can give a metal moments that are too large, or that the real one lacks, and can choose the wrong order."], "caution": "Some of these results are doubtful; see the notes after them.", "values": {"sites": {"Ti1": {"Vzz_1e21_V_per_m2": 2.4, "asymmetry": 0.6, "isotope": "49Ti", "quadrupole_coupling_size_MHz": 14.4, "highest_NQR_line_MHz": 2.96}, "Ti2": {"Vzz_1e21_V_per_m2": 1.81, "asymmetry": 0.81, "isotope": "49Ti", "quadrupole_coupling_size_MHz": 10.8, "highest_NQR_line_MHz": 2.15}, "Nb": {"Vzz_1e21_V_per_m2": -0.15, "asymmetry": 0.16, "isotope": "93Nb", "quadrupole_coupling_size_MHz": 1.12, "highest_NQR_line_MHz": 0.187}, "In": {"Vzz_1e21_V_per_m2": 11.9, "asymmetry": 0.26, "Vzz_axis": "towards a neighbouring In", "isotope": "115In", "quadrupole_coupling_size_MHz": 221, "highest_NQR_line_MHz": 36.7}}}, "structure": {"cell": {"a": 19.418, "b": 4.678, "c": 2.866, "beta": 101.49}, "sites": [["Ti", "4i", 0.1475, 0, 0.8708], ["Ti", "4i", 0.4256, 0, 0.5167], ["Nb", "4i", 0.2857, 0, 0.6877], ["In", "2a", 0, 0, 0]], "relaxed_in": "r²SCAN", "starting_structure": "a calculated one from the Alexandria database"}, "ground_state": {"method": "r²SCAN", "program": "dft", "energy_above_hull_meV_per_atom": 48, "magnetic_order": "ferromagnetic"}, "notes_on_the_results": {"notes": ["By Löwdin's projections, In's p orbital along the axis of Vzz holds 0.77 electrons, and the two across it 1.03 each on average. These counts move charge from anions to cations, so they compare only between sites with like neighbours, and to about 0.03 electron. In our tests such counts followed large changes of a gradient, but not always those of about 10%.", "At Ti1, Ti2 and Nb, a coarser mesh of k-points may change the gradient by up to a quarter, or by 0.04 × 10²¹ V/m² where it is small.", "Where the asymmetry is near 1, Vzz's sign and axis say little."]}, "run_times": {"this_property": ["r²SCAN single point with electric field gradients, 2 runs (7 atoms, spin-polarised): 65 s (1,584 k-points) and 2.4 min (3,168 k-points) on 16 vCPUs (AMD EPYC).", "r²SCAN single point (7 atoms, 960 k-points, spin-polarised): 72 s on 16 vCPUs (AMD EPYC).", "Together these used 75 vCPU-minutes."]}}